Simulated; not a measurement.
{"formula": "BaMg2OsH8", "space_group": "P4_2/mmc", "property": "infrared spectrum", "method": {"name": "r²SCAN, from the harmonic vibrations at Γ and the Born charges", "program": "dft", "known_error": "In our tests of r²SCAN on 200 measured infrared and Raman lines of 41 crystals, half of the frequencies were within 1.6% and nine in ten within 7%, soft ones worst, but no intensity was compared with a measurement."}, "notes": ["Only a few kinds of bond are examined in naming a mode's motion, so it may also stretch others.", "The lines are at their harmonic, transverse frequencies, and a negative one is imaginary. Stability away from Γ wasn't calculated. Intensities are areas, averaged over directions and for a mole of the formula as it's written. A relative one has the largest as 100, and is null where symmetry forbids the line. Brackets give the direction of the field that is absorbed. Only the main shares of the kinetic energy are given.", "The values leave out spin–orbit coupling.", "The remaining notes are on the crystal's structure and ground state.", "The gap in r²SCAN is typically 20 to 30% too narrow, by our tests."], "caution": "Some of these results are doubtful; see the notes after them.", "structure": {"cell": {"a": 4.964, "c": 10.809}, "sites": [["Ba", "2c", 0, 0.5, 0], ["Mg", "4i", 0, 0.5, 0.3604], ["Os", "2e", 0, 0, 0.25], ["H", "4g", 0, 0, 0.0936], ["H", "4k", 0.2498, 0.5, 0.5], ["H", "8n", 0.2436, 0.2436, 0.25]], "relaxed_in": "r²SCAN", "starting_structure": "a measured one from the Crystallography Open Database"}, "values": {"infrared_active_lines": 17, "strongest_line_cm-1": 1708, "its_intensity_km_per_mol": 2496, "total_intensity_km_per_mol": 11635, "highest_polar_longitudinal_frequency_cm-1": 1811, "lines": [{"frequency_cm-1": -12, "symmetry": "Eu (⊥ c)", "relative_intensity": 6, "raman_active": false, "kinetic_energy": "Ba 58%, Os 24%"}, {"frequency_cm-1": 39, "symmetry": "Eg", "relative_intensity": null, "raman_active": true, "kinetic_energy": "Os 86%", "motion": "shifts OsH₆ groups"}, {"frequency_cm-1": 76, "symmetry": "Eu (⊥ c)", "relative_intensity": 2, "raman_active": false, "kinetic_energy": "Ba 84%"}, {"frequency_cm-1": 83, "symmetry": "A2u (∥ c)", "relative_intensity": 4, "raman_active": false, "kinetic_energy": "Ba 62%, Os 35%"}, {"frequency_cm-1": 87, "symmetry": "B2u", "relative_intensity": null, "raman_active": false, "kinetic_energy": "Ba 98%"}, {"frequency_cm-1": 115, "symmetry": "B1g", "relative_intensity": null, "raman_active": true, "kinetic_energy": "Os 92%", "motion": "shifts OsH₆ groups"}, {"frequency_cm-1": 180, "symmetry": "Eg", "relative_intensity": null, "raman_active": true, "kinetic_energy": "Mg 80%, H 20%"}, {"frequency_cm-1": 194, "symmetry": "Eu (⊥ c)", "relative_intensity": 1, "raman_active": false, "kinetic_energy": "Mg 67%, Ba 19%"}, {"frequency_cm-1": 215, "symmetry": "A2u (∥ c)", "relative_intensity": 8, "raman_active": false, "kinetic_energy": "Mg 84%"}, {"frequency_cm-1": 240, "symmetry": "Eu (⊥ c)", "relative_intensity": 4, "raman_active": false, "kinetic_energy": "Mg 86%"}, {"frequency_cm-1": 241, "symmetry": "Eg", "relative_intensity": null, "raman_active": true, "kinetic_energy": "Mg 90%"}, {"frequency_cm-1": 245, "symmetry": "B2u", "relative_intensity": null, "raman_active": false, "kinetic_energy": "Mg 96%"}, {"frequency_cm-1": 316, "symmetry": "Eu (⊥ c)", "relative_intensity": 14, "raman_active": false, "kinetic_energy": "H 64%, Mg 23%", "motion": "turns OsH₆ groups"}, {"frequency_cm-1": 318, "symmetry": "Eg", "relative_intensity": null, "raman_active": true, "kinetic_energy": "H 62%, Mg 27%"}, {"frequency_cm-1": 332, "symmetry": "B1g", "relative_intensity": null, "raman_active": true, "kinetic_energy": "Mg 93%"}, {"frequency_cm-1": 343, "symmetry": "A1g", "relative_intensity": null, "raman_active": true, "kinetic_energy": "Mg 100%"}, {"frequency_cm-1": 370, "symmetry": "A2g", "relative_intensity": null, "raman_active": false, "kinetic_energy": "H 100%", "motion": "turns OsH₆ groups"}, {"frequency_cm-1": 371, "symmetry": "B1u", "relative_intensity": null, "raman_active": false, "kinetic_energy": "H 100%", "motion": "turns OsH₆ groups"}, {"frequency_cm-1": 616, "symmetry": "Eg", "relative_intensity": null, "raman_active": true, "kinetic_energy": "H 100%", "motion": "bends OsH₆ groups"}, {"frequency_cm-1": 623, "symmetry": "Eu (⊥ c)", "relative_intensity": 0, "raman_active": false, "kinetic_energy": "H 100%", "motion": "bends OsH₆ groups"}, {"frequency_cm-1": 692, "symmetry": "A2u (∥ c)", "relative_intensity": 9, "raman_active": false, "kinetic_energy": "H 98%", "motion": "bends OsH₆ groups"}, {"frequency_cm-1": 702, "symmetry": "B1g", "relative_intensity": null, "raman_active": true, "kinetic_energy": "H 97%", "motion": "bends OsH₆ groups"}, {"frequency_cm-1": 746, "symmetry": "A2g", "relative_intensity": null, "raman_active": false, "kinetic_energy": "H 100%"}, {"frequency_cm-1": 747, "symmetry": "B2g", "relative_intensity": null, "raman_active": true, "kinetic_energy": "H 100%"}, {"frequency_cm-1": 783, "symmetry": "Eu (⊥ c)", "relative_intensity": 96, "raman_active": false, "kinetic_energy": "H 99%"}, {"frequency_cm-1": 824, "symmetry": "Eu (⊥ c)", "relative_intensity": 63, "raman_active": false, "kinetic_energy": "H 97%", "motion": "stretches Mg–H"}, {"frequency_cm-1": 855, "symmetry": "B1u", "relative_intensity": null, "raman_active": false, "kinetic_energy": "H 100%", "motion": "bends OsH₆ groups"}, {"frequency_cm-1": 857, "symmetry": "A2g", "relative_intensity": null, "raman_active": false, "kinetic_energy": "H 100%", "motion": "bends OsH₆ groups"}, {"frequency_cm-1": 879, "symmetry": "Eu (⊥ c)", "relative_intensity": 0, "raman_active": false, "kinetic_energy": "H 99%", "motion": "bends OsH₆ groups"}, {"frequency_cm-1": 881, "symmetry": "Eg", "relative_intensity": null, "raman_active": true, "kinetic_energy": "H 100%", "motion": "bends OsH₆ groups"}, {"frequency_cm-1": 975, "symmetry": "Eg", "relative_intensity": null, "raman_active": true, "kinetic_energy": "H 100%", "motion": "stretches Mg–H"}, {"frequency_cm-1": 1006, "symmetry": "Eu (⊥ c)", "relative_intensity": 0, "raman_active": false, "kinetic_energy": "H 99%", "motion": "bends OsH₆ groups"}, {"frequency_cm-1": 1018, "symmetry": "A2u (∥ c)", "relative_intensity": 1, "raman_active": false, "kinetic_energy": "H 99%", "motion": "bends OsH₆ groups"}, {"frequency_cm-1": 1019, "symmetry": "Eg", "relative_intensity": null, "raman_active": true, "kinetic_energy": "H 99%", "motion": "bends OsH₆ groups"}, {"frequency_cm-1": 1021, "symmetry": "B1g", "relative_intensity": null, "raman_active": true, "kinetic_energy": "H 99%", "motion": "bends OsH₆ groups"}, {"frequency_cm-1": 1083, "symmetry": "A2u (∥ c)", "relative_intensity": 85, "raman_active": false, "kinetic_energy": "H 99%", "motion": "stretches Mg–H"}, {"frequency_cm-1": 1166, "symmetry": "B2u", "relative_intensity": null, "raman_active": false, "kinetic_energy": "H 97%", "motion": "stretches Mg–H"}, {"frequency_cm-1": 1235, "symmetry": "B1g", "relative_intensity": null, "raman_active": true, "kinetic_energy": "H 100%", "motion": "stretches Mg–H"}, {"frequency_cm-1": 1235, "symmetry": "A1g", "relative_intensity": null, "raman_active": true, "kinetic_energy": "H 100%", "motion": "stretches Mg–H"}, {"frequency_cm-1": 1707, "symmetry": "Eg", "relative_intensity": null, "raman_active": true, "kinetic_energy": "H 99%", "motion": "stretches Os–H antisymmetrically"}, {"frequency_cm-1": 1708, "symmetry": "Eu (⊥ c)", "relative_intensity": 100, "raman_active": false, "kinetic_energy": "H 99%", "motion": "stretches Os–H antisymmetrically"}, {"frequency_cm-1": 1763, "symmetry": "A2u (∥ c)", "relative_intensity": 73, "raman_active": false, "kinetic_energy": "H 99%", "motion": "stretches Os–H antisymmetrically"}, {"frequency_cm-1": 1858, "symmetry": "B1g", "relative_intensity": null, "raman_active": true, "kinetic_energy": "H 99%", "motion": "stretches Os–H antisymmetrically"}, {"frequency_cm-1": 1929, "symmetry": "A1u", "relative_intensity": null, "raman_active": false, "kinetic_energy": "H 100%", "motion": "stretches Os–H antisymmetrically"}, {"frequency_cm-1": 1929, "symmetry": "B2g", "relative_intensity": null, "raman_active": true, "kinetic_energy": "H 100%", "motion": "stretches Os–H antisymmetrically"}, {"frequency_cm-1": 1981, "symmetry": "B2u", "relative_intensity": null, "raman_active": false, "kinetic_energy": "H 100%", "motion": "stretches Os–H"}, {"frequency_cm-1": 1981, "symmetry": "A1g", "relative_intensity": null, "raman_active": true, "kinetic_energy": "H 100%", "motion": "stretches Os–H"}, {"frequency_cm-1": 2055, "symmetry": "B2u", "relative_intensity": null, "raman_active": false, "kinetic_energy": "H 100%", "motion": "stretches Os–H"}, {"frequency_cm-1": 2077, "symmetry": "A1g", "relative_intensity": null, "raman_active": true, "kinetic_energy": "H 100%", "motion": "stretches Os–H"}]}, "ground_state": {"method": "r²SCAN", "program": "dft", "energy_above_hull_meV_per_atom": 0, "magnetic_order": "none"}, "notes_on_the_results": {"notes": ["By symmetry, the optical modes are 4A1g + 6B1g + 2B2g + 9Eg, seen in Raman spectra alone; 6A2u + 11Eu, seen in infrared spectra alone; and A1u + 3A2g + 2B1u + 5B2u, seen in neither.", "The second strongest line, at 783 cm⁻¹, is 96% as strong as the strongest, so a small error could make them change places.", "The Born charges, as means over directions and each element's atoms, are 2.59 for Ba, 1.83 for Mg, −3.06 for Os and −0.40 for H. A line's dipole needn't follow from the mean Born charges, since their principal values run from 1.14 to 2.44 for Mg and from −1.05 to 0.21 for H.", "The lowest vibration at Γ, at 12i cm⁻¹, is too near zero to tell whether the crystal would distort."]}, "run_times": {"this_property": ["r²SCAN DFPT Γ-point phonons, permittivity and Born charges with their ground state (24 atoms, 64 k-points, further k-points of its own for the field's response): 37 s on 16 vCPUs (AMD EPYC)."]}}